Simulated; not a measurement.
{"formula": "Ag6CdTe4", "space_group": "I-42m", "property": "relaxed structure and formation energy", "method": {"name": "r²SCAN+rVV10", "program": "dft"}, "notes": ["A learned potential took the relaxation's first steps, and DFT finished it. No distortion of lower symmetry was looked for, except any that an order of spins or orbitals brings, so the crystal may be unstable against one.", "The values with spin–orbit coupling rest on a further run, with no atom moved. All the others leave it out.", "The hull is built from a list of measured and predicted phases of these elements, in the same method. Most of those were relaxed by a learned potential and then loosely by DFT, which in a few left the potential's cell as it was.", "In our tests the cohesive energies of 22 transition metals missed by 0.4 eV per atom on average, and a compound carries its elements' errors in proportion.", "A label such as Ag1 counts that element's sites, in the structure's order.", "The formation energy is relative to fcc Ag, hcp Cd and trigonal Te.", "Our list of phases has no other structure of this formula, so none was compared.", "r²SCAN+rVV10 puts Cu's and Ag's filled d levels too high, so such a compound's gap is typically 0.6 to 1.1 eV too narrow, and can close."], "caution": "Some of these results are doubtful; see the notes after them.", "structure": {"cell": {"a": 6.979, "c": 10.932}, "sites": [["Ag", "4c", 0, 0.5, 0], ["Ag", "8i", 0.1463, 0.1463, 0.3953], ["Cd", "2a", 0, 0, 0], ["Te", "8i", 0.241, 0.241, 0.1486]], "relaxed_in": "r²SCAN+rVV10", "before_relaxation": {"source": "a calculated one from the Alexandria database", "space_group": "I-42m", "cell": {"a": 7.073, "c": 11.079}, "sites": [["Ag", "4c", 0, 0.5, 0], ["Ag", "8i", 0.1468, 0.1468, 0.3916], ["Cd", "2a", 0, 0, 0], ["Te", "8i", 0.2432, 0.2432, 0.147]]}}, "values": {"formation_energy_eV_per_atom": -0.117, "energy_above_hull_meV_per_atom": 44, "cohesive_energy_eV_per_atom": 2.88, "band_gap_eV": 0.0, "states_at_fermi_level_per_eV_per_atom": 0.007, "unenhanced_sommerfeld_coefficient_mJ_per_K2_per_mol_of_atoms": 0.016, "density_g_per_cm3": 7.92, "volume_Å3_per_atom": 24.2, "magnetic_order": "none", "formation_energy_with_spin_orbit_eV_per_atom": -0.111, "band_gap_with_spin_orbit_eV": 0.0, "states_at_fermi_level_with_spin_orbit_per_eV_per_atom": 0.003, "dimensions_of_bonding": 3, "is_polar": false, "nearest_neighbours_Å": {"Ag–Te": 2.85, "Cd–Te": 2.88, "Ag–Ag": 2.89}, "neighbours": {"Ag1": "4 Ag at 2.91 Å, 4 Te at 2.96 Å and 2 Cd at 3.49 Å [AgTe₄ tetrahedron, angles 105 to 113°]", "Ag2": "4 Te (1 at 2.85, 2 at 2.97 and 1 at 2.98 Å), 5 Ag (1 at 2.89, 2 at 2.91 and 2 at 3.07 Å) and 1 Cd at 3.67 Å", "Cd": "4 Te at 2.88 Å and 8 Ag (4 at 3.49 and 4 at 3.67 Å) [CdTe₄ tetrahedron]", "Te": "6 Ag at 2.85 to 2.98 Å and 1 Cd at 2.88 Å"}, "lowest_mixture_of_other_formulas": [{"formula": "Ag2Te", "space_group": "P2_1/c", "share_of_atoms": 0.818, "formation_energy_eV_per_atom": -0.081, "structure_is_from": "the Materials Project"}, {"formula": "CdTe", "space_group": "F-43m", "share_of_atoms": 0.182, "formation_energy_eV_per_atom": -0.517, "structure_is_from": "the Materials Project"}], "energy_above_that_mixture_meV_per_atom": 44}, "notes_on_the_results": {"notes": ["The states at the Fermi level are averaged over about 0.1 eV. The mesh of k-points doesn't resolve so few, so they and the Sommerfeld coefficient are only rough.", "Through its 4 Te, Ag1 shares edges with 4 Ag and 2 Cd, and corners with 12 Ag (Ag–Te–Ag 107 to 122°). Through its 4 Te, Ag2 shares edges with 5 Ag, and corners with 10 Ag (Ag–Te–Ag 107 to 177°) and 4 Cd. Through its 4 Te, Cd shares edges with 4 Ag, and corners with 16 Ag.", "The relaxed crystal is itself among the listed phases, one from Alexandria.", "No lower state came from starting with parallel spins.", "It has no gap, as the valence and conduction bands overlap, by at least 0.06 eV.", "With spin–orbit coupling it has no gap, as the valence and conduction bands touch. Without it there is none, as they overlap by at least 0.06 eV."], "on_the_method": {"known_error": "On compounds with a large volume per atom in our tests, it missed measured formation enthalpies by 0.06 eV per atom and volumes by 1.7% on average. Its competing phases and elements may have used any of our builds. Put on one zero, their energies agreed within 0.13 meV per atom in nine of ten, but about one magnetic run in fifty ended in another state."}}, "run_times": {"relaxation_and_ground_state": ["The learned potential PET-MAD, first guess at the structure, which DFT may not use (11 atoms): 11 s on 4 vCPUs (AMD EPYC).", "r²SCAN+rVV10 single point, 5 runs (11 atoms): from 11 s (5×5×5 k-mesh, light settings) to 55 s (5×5×5 k-mesh, spin-polarised, light settings) on 4 vCPUs (Intel Xeon), summing to 2.2 min.", "r²SCAN+rVV10 relaxation (11 atoms, 144 k-points, 5 steps): 19 s on 4 vCPUs (AMD EPYC 9R45).", "r²SCAN+rVV10 single point with band energies, 2 runs (11 atoms, 200 k-points): 20 s (bands at 90 k-points) and 59 s (bands at 307 k-points) on 16 vCPUs (Intel Xeon).", "r²SCAN+rVV10 single point with band energies, 2 runs (11 atoms, 200 k-points): 21 s (bands at 6 k-points) and 25 s (bands at 9 k-points) on 4 vCPUs (Intel Xeon 6975P-C).", "r²SCAN+rVV10 single point with density of states (11 atoms, 75 k-points, 600-point k-mesh for the density of states): 73 s on 4 vCPUs (Intel Xeon 6975P-C).", "r²SCAN+rVV10+SOC single point with density of states (11 atoms, 75 k-points, 600-point k-mesh for the density of states): 4.2 min on 4 vCPUs (Intel Xeon Platinum 8124M).", "r²SCAN+rVV10+SOC single point with band energies (11 atoms, 75 k-points, bands at 9 k-points): 52 s on 4 vCPUs (Intel Xeon 6975P-C).", "r²SCAN+rVV10+SOC single point with band energies (11 atoms, 75 k-points, with a search for the band edges over many further k-points): 3.3 min on 16 vCPUs (Intel Xeon).", "Together these used 1.9 vCPU-hours."]}}